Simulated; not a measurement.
{"formula": "(N2H6)(BF4)2", "space_group": "P-1", "property": "electric field gradients and quadrupole couplings", "method": {"name": "r²SCAN+rVV10", "program": "dft", "known_error": "In our tests on 74 crystals, 83 quadrupole couplings of various elements lay typically 10% from the measured ones, and within 25% four times in five, though small ones can be far off."}, "notes": ["The gradients are for atoms at rest. Vzz is the tensor's principal value of largest size. A coupling is the size of eQVzz/h, for the isotope's tabulated quadrupole moment Q (Stone, IAEA, INDC(NDS)-0833, 2021). A site's number counts its element's sites in the structure's order.", "Our tests had no ²H, and no ¹⁴N in a molecule. Where water or a CH₃, NH₃ or NH₄ group turns, a measured coupling is an average, and can be far smaller.", "The remaining notes are on the crystal's structure and ground state.", "In a crystal of molecules, the gap in r²SCAN+rVV10 was typically 35 to 45% narrower than by G₀W₀ in our tests."], "caution": "Some of these results are doubtful; see the notes after them.", "values": {"sites": {"B": {"Vzz_1e21_V_per_m2": -0.22, "asymmetry": 0.94, "Vzz_axis": "at 27° to its shortest bond (to F)", "isotope": "11B", "quadrupole_coupling_size_MHz": 0.215, "highest_NQR_line_MHz": 0.122}, "N": {"Vzz_1e21_V_per_m2": 8.32, "asymmetry": 0.05, "isotope": "14N", "quadrupole_coupling_size_MHz": 4.11, "highest_NQR_line_MHz": 3.13}, "H1": {"Vzz_1e21_V_per_m2": 2.65, "asymmetry": 0.07, "isotope": "2H", "quadrupole_coupling_size_MHz": 0.183, "highest_NQR_line_MHz": 0.141}, "H2": {"Vzz_1e21_V_per_m2": 2.49, "asymmetry": 0.12, "isotope": "2H", "quadrupole_coupling_size_MHz": 0.172, "highest_NQR_line_MHz": 0.134}, "H3": {"Vzz_1e21_V_per_m2": 2.76, "asymmetry": 0.08, "isotope": "2H", "quadrupole_coupling_size_MHz": 0.191, "highest_NQR_line_MHz": 0.147}, "F1": {"Vzz_1e21_V_per_m2": 14.7, "asymmetry": 0.14}, "F2": {"Vzz_1e21_V_per_m2": 14.5, "asymmetry": 0.15}, "F3": {"Vzz_1e21_V_per_m2": 15.4, "asymmetry": 0.02}, "F4": {"Vzz_1e21_V_per_m2": 14.8, "asymmetry": 0.1}}}, "structure": {"cell": {"a": 5.198, "b": 5.115, "c": 6.394, "alpha": 106.16, "beta": 108.02, "gamma": 96.37}, "sites": [["B", "2i", 0.1426, 0.2445, 0.3196], ["N", "2i", 0.4661, 0.6346, 0.0213], ["H", "2i", 0.3317, 0.6422, 0.1119], ["H", "2i", 0.3557, 0.2116, 0.8789], ["H", "2i", 0.3717, 0.6612, 0.8634], ["F", "2i", 0.1275, 0.8991, 0.7234], ["F", "2i", 0.1125, 0.451, 0.2112], ["F", "2i", 0.2808, 0.3672, 0.5578], ["F", "2i", 0.2859, 0.0617, 0.2218]], "relaxed_in": "r²SCAN+rVV10", "starting_structure": "a calculated one from the Materials Project"}, "ground_state": {"method": "r²SCAN+rVV10", "program": "dft", "energy_above_hull_meV_per_atom": 51, "magnetic_order": "none"}, "notes_on_the_results": {"notes": ["By Löwdin's projections, B's p orbital along the axis of Vzz holds 0.52 electrons, and the two across it 0.51 each on average. These counts move charge from anions to cations, so they compare only between sites with like neighbours, and to about 0.03 electron. In our tests an imbalance of under 0.2 electron followed the gradient poorly.", "Where the asymmetry is near 1, Vzz's sign and axis say little."]}, "run_times": {"this_property": ["r²SCAN+rVV10 single point with electric field gradients (18 atoms, 300 k-points): 4 s on 16 vCPUs (AMD EPYC).", "r²SCAN+rVV10 single point (18 atoms, 300 k-points): 13 s on 16 vCPUs (AMD EPYC).", "Together these used 4.5 vCPU-minutes."]}}